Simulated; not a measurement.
{"title": "On bare amorphous HfO₂, one Hf atom takes 3 CF₃COO", "sort": "removal by an acid", "process": "A model of a step in thermal atomic layer etching. Materials and reagents are varied systematically, so this pair needn't be a known or workable etch.", "surface": "bare amorphous HfO₂. The reacting atom is one of the top Hf atoms, chosen for its low coordination. It starts with 5 O as neighbours.", "notation": "Each energy is that of its equation's right side less the left, so it's negative where energy is released. What isn't in square brackets is a gas.", "series": [{"series": "On oxides, a metal atom takes 3 CF₃COO", "what_changes": "the surface", "here": "bare amorphous HfO₂"}, {"series": "On bare amorphous HfO₂, one Hf atom takes 3 of an anionic ligand", "what_changes": "the ligand", "here": "CF₃COO"}, {"series": "On bare amorphous HfO₂, one Hf atom takes one CF₃COO after another", "what_changes": "their number", "here": 3}], "method": {"slab": "The slab was cut from a glass that the learned potential PET-MAD-S 1.6 quenched from the melt, and that r²SCAN+rVV10 relaxed to zero stress. Its lower part is held, and carries three split water molecules. That potential placed the water, and annealed the slab, and r²SCAN+rVV10 then chose among several forms. For this record DFT relaxed all but the 49 held atoms of the slab's 93 (Hf₂₈H₆O₅₉), in a periodic cell of 11.05 by 10.82 Å at 92° (1.19 nm²) that is 30 Å high.", "dft": "Plane-wave PAW DFT in our DFT code, with a cutoff of 570 eV (around which the plane waves fade out), the Γ point alone, Gaussian smearing of 0.02 eV and a dipole correction. Each gas is one molecule in a box, at the same cutoff. Structures were converged on r²SCAN+rVV10's own forces, to 0.03 eV/Å unless a doubt says otherwise, by our optimiser, in which a learned potential only chooses the next point. Each energy is then a single point with a search for lower electronic states, magnetic ones included. The values in HSE06-D3(BJ), rev-vdW-DF2, RPBE and ωB97M-V are such single points on r²SCAN+rVV10's structures, and not those methods' own minima or saddles. RPBE has no dispersion term, so can put a state that dispersion binds, as it does a large adsorbed molecule, far too high.", "search": "Each changed surface was searched with the potential PET-MAD-S 1.6, learned from r²SCAN without spin, with D3(BJ) added, in 528 to 576 relaxations from random starts, short hot dynamics, ligands placed anew, hops of anions and hops of protons. Only forms in which every ligand is whole and bonded to the reacting atom, and no other metal atom has moved by over 1.6 Å, were counted. Those counts include a deeper search, from new starts and with more moves of anions, for the surface with 2 CF₃COO on its Hf atom and 2 H on its O atoms and the surface with 3 CF₃COO on its Hf atom and 3 H on its O atoms. More starts were then made from these states' forms and their relatives' (with other ligands, or more or fewer, on this slab or a like one), and most were first relaxed and ranked with a second learned potential. Such a start led DFT to the given form of [the surface with 3 CF₃COO on its Hf atom and 3 H on its O atoms]. This record's counts and times leave out that ranking, and the starts that weren't kept. Molecules' shapes and spins were searched with the learned potential OrbMol-v2. DFT relaxed the lowest one or few of each, and its own lowest is given. A lower form may exist."}, "known_errors": ["This sort missed our check against whether acetylacetone etches oxide powders continuously, a little or not at all, which tests only an order. Over 9 cases, the energy of an atom's whole removal from one flat face in r²SCAN+rVV10 put 7 of 20 like pairs (35%) in the measured order, where the mark was 75% and chance gives 50%. So these energies alone don't tell which oxides an acid etches. No other acid was tested. Split afterwards, 4 of 6 pairs of one valence were right, but only 3 of the other 14. The likely reason is that these energies lack the entropy of the gas that is used up, and so favour a metal that takes more ligands.", "A search with twice the effort and another seed led DFT to a form of one of the changed surfaces over 0.1 eV lower in 11 of 46 repeated cases (by up to 1.33 eV). Those repeats were made without any deeper search. On halides, slabs with 1.5 to 2.1 times the atoms changed 12 cases' energies by 0.076 eV on average (2.1% of their mean size), and by at most 0.22. VASP, on the same structures and where it found the same total moments, changed 26 cases' energies by 0.035 eV on average (1.3% of their mean size), and by at most 0.18. A finer k-mesh changed 24 cases' energies by 0.007 eV on average (0.2% of their mean size), and by at most 0.08.", "With two or more ligands on the atom, one search alone can miss a far lower form. ", "Molecules and crystals passed our check of the changes between like cases, against measured or tabulated enthalpies, which include the vibrations that these energies lack. r²SCAN+rVV10's mean errors, with their shares of the enthalpies' mean size, were 0.17 eV (5%) for 19 sublimations of halides, 0.10 eV (9%) for 13 gaseous dimers and adducts, 0.31 eV (33%) for 9 gas reactions that each exchange two to four F for Cl (half of it from InF₃ alone) and 0.33 eV (35%) for 4 reactions that form gaseous acetylacetonates. In the first two groups its values mostly lie above the enthalpies. On r²SCAN+rVV10's structures the four shares were 4, 8, 50 and 52% in HSE06-D3(BJ); 11, 10, 39 and 46% in rev-vdW-DF2; 43, 42, 41 and 53% in RPBE; 4, 5, 35 and 24% in ωB97M-V.", "Energies are electronic ones, extrapolated to no smearing, with no zero-point, thermal or entropy terms and no spin–orbit coupling. They hold for this slab and coverage, and the slab's size wasn't varied for this case.", "These are differences between minima. No barrier was calculated, nor any decomposition of the ligands, and each gas is the one written molecule, though some would condense or form larger ones."], "doubts": ["This is one patch of 1.2 nm² of one glass, whose sites differ from each other and from other patches'."], "values": [{"quantity": "energy to take up the last ligand from its acid", "definition": "[the surface with 2 CF₃COO on its Hf atom and 2 H on its O atoms] + CF₃COOH → [the surface with 3 CF₃COO on its Hf atom and 3 H on its O atoms]", "eV": {"r²SCAN+rVV10": -1.4, "HSE06-D3(BJ)": -1.23, "rev-vdW-DF2": -1.11, "RPBE": -0.06, "ωB97M-V": -1.39}, "agreement": "The 4 methods with dispersion agree on the sign, and span 0.29 eV, or 21% of r²SCAN+rVV10's value. RPBE, without dispersion, has the same sign as r²SCAN+rVV10."}], "notes": ["In the search for the surface with 2 CF₃COO on its Hf atom and 2 H on its O atoms, the learned potential met a form 0.38 eV below its own lowest, in which a ligand was no longer bonded to the reacting atom, and which DFT didn't calculate. That form was passed over, so the state may be metastable.", "In the search for the surface with 3 CF₃COO on its Hf atom and 3 H on its O atoms, the learned potential met a form 0.70 eV below the given one, in which a ligand was no longer bonded to the reacting atom, and which DFT didn't calculate. That form was passed over, so the state may be metastable.", "With 3 CF₃COO, a ligand is mainly bonded to a neighbouring Hf atom."], "states": {"about": "All of these are r²SCAN+rVV10's, unless a key names another method. An atom's number is its place in the cell, and a bonded neighbour is any atom within about 1.3 times the sum of the covalent radii. A slab's gap and edges are those of the whole thin slab at its k-points, surface states and underside included, so they aren't the material's own. The dipole is the whole cell's, and is positive where its positive end is on top. Numbers differ from state to state. Positions are those of the reacting atom, its ligands and their bonded neighbours, or of the atoms around a vacancy, with the vacuum along +z.", "each": [{"state": "the starting surface", "formula": "Hf₂₈H₆O₅₉", "bonded_neighbours_Å": {"Hf84": "O68 2.01, O83 2.01, O54 2.02, O81 2.06, O78 2.22"}, "bonds_that_tie_it_to_the_surface_Å": {"Hf84": [2.01, 2.01, 2.02, 2.06, 2.22]}, "bader_charges_e": {"Hf84": 2.67}, "gap_eV": {"r²SCAN+rVV10": 4.29, "HSE06-D3(BJ)": 5.35}, "band_edges_from_the_vacuum_eV": {"r²SCAN+rVV10": {"highest_filled": -7.09, "lowest_empty": -2.8}, "HSE06-D3(BJ)": {"highest_filled": -7.79, "lowest_empty": -2.43}}, "dipole_e_Å": -0.37, "positions_Å": "O54 0.50 6.81 13.90; O68 3.05 8.14 14.26; O78 0.85 4.96 15.83; O81 3.36 5.31 15.56; O83 0.99 8.44 15.93; Hf84 1.97 6.80 15.29"}, {"state": "the surface with 2 CF₃COO on its Hf atom and 2 H on its O atoms", "formula": "Hf₂₈C₄H₈O₆₃F₆", "other_starts_relaxed_by_dft_lie_higher_by_eV": [0.1, 0.1, 0.2], "bonded_neighbours_Å": {"Hf84": "O81 2.07, O68 2.07, O83 2.12, O78 2.12, O101 2.23, O54 2.32, O108 2.34", "H94": "O82 0.96", "H109": "O72 0.97"}, "bonds_that_tie_it_to_the_surface_Å": {"Hf84": [2.07, 2.07, 2.12, 2.12, 2.32]}, "ligands'_bonds_to_metal_atoms_Å": ["CF₃COO: O95–Hf71 2.28, O101–Hf84 2.23", "CF₃COO: O102–Hf79 2.21, O108–Hf84 2.34"], "rise_from_its_starting_place_Å": 0.25, "bader_charges_e": {"Hf84": 2.77, "O95": -1.27, "O101": -1.26, "O102": -1.28, "O108": -1.22, "sum over the ligands": -1.6}, "gap_eV": {"r²SCAN+rVV10": 4.09, "HSE06-D3(BJ)": 5.28}, "dipole_e_Å": -0.21}, {"state": "the surface with 3 CF₃COO on its Hf atom and 3 H on its O atoms", "formula": "Hf₂₈C₆H₉O₆₅F₉", "other_starts_relaxed_by_dft_lie_higher_by_eV": [0.18, 0.4, 0.4], "bonded_neighbours_Å": {"Hf84": "8 O at 2.08 to 2.55", "H94": "O82 0.96", "H95": "O72 0.96", "H96": "O68 0.99"}, "bonds_that_tie_it_to_the_surface_Å": {"Hf84": [2.08, 2.1, 2.16, 2.29, 2.34]}, "ligands'_bonds_to_metal_atoms_Å": ["CF₃COO: O97–Hf71 2.40, O103–Hf84 2.24", "CF₃COO: O104–Hf79 2.11, O110–Hf84 2.55", "CF₃COO: O111–Hf84 2.19, O117–Hf69 2.25"], "rise_from_its_starting_place_Å": 0.51, "bader_charges_e": {"Hf84": 2.79, "O97": -1.27, "O103": -1.25, "O104": -1.27, "O110": -1.23, "O111": -1.25, "O117": -1.23, "sum over the ligands": -2.33}, "gap_eV": {"r²SCAN+rVV10": 4.3, "HSE06-D3(BJ)": 5.48}, "band_edges_from_the_vacuum_eV": {"r²SCAN+rVV10": {"highest_filled": -7.31, "lowest_empty": -3.01}, "HSE06-D3(BJ)": {"highest_filled": -8.05, "lowest_empty": -2.57}}, "dipole_e_Å": -0.52, "positions_Å": "O54 0.51 6.89 14.07; O68 3.22 8.05 14.30; Hf69 -0.71 8.57 14.96; Hf71 7.49 6.64 15.29; O72 4.86 2.99 17.35; O78 0.88 4.95 15.76; Hf79 1.85 3.23 15.12; O81 3.45 5.35 15.21; O82 3.08 10.89 16.72; O83 1.27 8.74 15.75; Hf84 2.01 6.71 15.80; H94 2.47 11.00 17.45; H95 5.38 3.18 18.14; H96 4.14 7.95 14.66; O97 5.47 7.89 15.69; C98 4.89 7.78 16.80; C99 5.77 7.90 18.07; F100 5.52 9.04 18.70; F101 5.60 6.90 18.91; F102 7.09 7.92 17.70; O103 3.67 7.60 17.00; O104 2.10 3.13 17.21; C105 2.44 4.06 18.02; C106 2.64 3.60 19.48; F107 3.81 4.06 19.96; F108 2.65 2.26 19.60; F109 1.66 4.07 20.26; O110 2.64 5.25 17.79; O111 0.68 7.00 17.52; C112 -0.18 7.82 17.89; C113 -0.36 7.90 19.42; F114 -1.45 8.60 19.76; F115 0.71 8.51 19.96; F116 -0.46 6.68 19.95; O117 -0.89 8.58 17.20"}, {"state": "CF₃COOH", "formula": "C₂HO₂F₃", "bonded_neighbours_Å": {"H1": "O2 0.97"}, "bader_charges_e": {"H1": 0.61, "O8": -1.18}}]}, "run_times": ["r²SCAN+rVV10 relaxation in our DFT code, with the learned potential PET-MAD choosing the steps, 10 runs (93 to 117 atoms): 36 to 204 s each on 16 vCPUs (AMD EPYC, AMD EPYC 9755, Intel Xeon).", "r²SCAN+rVV10 single point in our DFT code, with a search for lower electronic states, 10 runs (93 to 117 atoms): 109 to 266 s each on 16 vCPUs (AMD EPYC, AMD EPYC 9755, Intel Xeon).", "search for low forms with the learned potential PET-MAD and D3(BJ), 7 runs (96 to 117 atoms): 1,667 to 3,622 s each on 16 vCPUs (AMD EPYC, Intel Xeon).", "search for low forms with the learned potential PET-MAD and D3(BJ) (93 atoms): 1,671 s on 32 vCPUs (AMD EPYC).", "rev-vdW-DF2 single point in our DFT code, with a search for lower electronic states, 3 runs (93 to 117 atoms): 45 to 168 s each on 16 vCPUs (AMD EPYC, AMD EPYC 9755, Intel Xeon Platinum 8259CL).", "RPBE single point in our DFT code, with a search for lower electronic states, 3 runs (93 to 117 atoms): 38 to 86 s each on 16 vCPUs (AMD EPYC, AMD EPYC 9755).", "HSE06-D3(BJ) single point in our DFT code, with a search for lower electronic states (93 atoms): 17 s on one H200.", "ωB97M-V single point in our DFT code, with a search for lower electronic states (93 atoms): 49 s on one H200.", "HSE06-D3(BJ) single point in our DFT code, with a search for lower electronic states (109 atoms): 749 s on 16 vCPUs (Intel Xeon).", "ωB97M-V single point in our DFT code, with a search for lower electronic states (109 atoms): 2,494 s on 16 vCPUs (AMD EPYC).", "HSE06-D3(BJ) single point in our DFT code, with a search for lower electronic states (117 atoms): 29 s on one H100.", "ωB97M-V single point in our DFT code, with a search for lower electronic states (117 atoms): 58 s on one H100.", "search for a molecule's low forms with the learned potential OrbMol-v2 (8 atoms): 22 s on 8 vCPUs (AMD EPYC).", "r²SCAN+rVV10 relaxation of a molecule in our DFT code, with the learned potential OrbMol-v2 choosing the steps (8 atoms): 20 s on 16 vCPUs (AMD EPYC).", "r²SCAN+rVV10 single point of a molecule in our DFT code, with a search for lower electronic states (8 atoms): 38 s on 8 vCPUs (AMD EPYC).", "rev-vdW-DF2 single point of a molecule in our DFT code, with a search for lower electronic states (8 atoms): 27 s on 8 vCPUs (AMD EPYC).", "RPBE single point of a molecule in our DFT code, with a search for lower electronic states (8 atoms): 14 s on 8 vCPUs (AMD EPYC).", "HSE06-D3(BJ) single point of a molecule in our DFT code, with a search for lower electronic states (8 atoms): 15 s on one H200.", "ωB97M-V single point of a molecule in our DFT code, with a search for lower electronic states (8 atoms): 19 s on one H200."]}